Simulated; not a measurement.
{"formula": "LiTl2TiBr6", "space_group": "C2/m", "property": "magnetic ground state among collinear orders", "method": {"name": "r²SCAN+U+rVV10 (U = 1.4 eV on Ti)", "program": "dft", "known_error": "On oxides and halides with a U in our tests, it told rightly whether a magnet has a net moment or is an antiferromagnet in 158 of 184, missed measured ordered moments by 0.3 μB on average, and gave an order to 10 of 11 that really have none. Its competing phases and elements may have used any of our builds. Put on one zero, their energies agreed within 0.13 meV per atom in nine of ten, but about one magnetic run in fifty ended in another state."}, "notes": ["The moments are spins alone, and a site's is that within a sphere whose radius is about 0.4 of its atom's shortest bond.", "The values with spin–orbit coupling rest on a further run, with no atom moved and the spins started along c. All the others leave it out.", "The crystal's structure is within 0.1 Å of space group I4/m.", "In our tests on five chlorides and bromides, the gap in r²SCAN with a U was up to 1.5 eV too narrow.", "A U can give moments to a compound with one d electron that really has none, as it does the metal SrVO₃, and VO₂, whose ions really pair.", "With a U, an order of the d orbitals can distort a crystal far more than it really does."], "caution": "Some of these results are doubtful; see the notes after them.", "values": {"magnetic_order": "antiferromagnetic", "kind_of_order_is_decided_in_this_method": false, "net_moment_μB_per_formula_unit": 0.0, "site_moments_μB": {"Ti": [0.88, -0.88]}, "with_spin_orbit": {"sizes_of_spin_moments_μB": {"Ti": 0.88}}, "without_it_on_the_same_k_points": {"sizes_of_spin_moments_μB": {"Ti": 0.88}}, "list_of_orders": [{"order": "the ground state's order (spins opposed in none of the Ti–Ti pairs at 7.16 Å, none at 7.20 Å and all at 7.45 Å)", "energy_meV_per_magnetic_atom": -0.4}, {"order": "spins opposed in all of the Ti–Ti pairs at 7.16 Å, all at 7.20 Å and half at 7.45 Å", "energy_meV_per_magnetic_atom": -0.3}, {"order": "spins opposed in all of the Ti–Ti pairs at 7.16 Å, none at 7.20 Å and half at 7.45 Å", "energy_meV_per_magnetic_atom": -0.3}, {"order": "spins opposed in none of the Ti–Ti pairs at 7.16 Å, all at 7.20 Å and half at 7.45 Å", "energy_meV_per_magnetic_atom": -0.3}, {"order": "parallel spins", "energy_meV_per_magnetic_atom": 0}]}, "structure": {"cell": {"a": 10.154, "b": 10.896, "c": 7.166, "beta": 134.84}, "sites": [["Li", "2a", 0, 0, 0], ["Tl", "4h", 0, 0.2504, 0.5], ["Ti", "2b", 0, 0.5, 0], ["Br", "4g", 0, 0.2591, 0], ["Br", "4i", 0.1978, 0, 0.888], ["Br", "4i", 0.3073, 0, 0.5049]], "relaxed_in": "r²SCAN+U+rVV10 (U = 1.4 eV on Ti)", "starting_structure": "a calculated one from the Alexandria database"}, "ground_state": {"method": "r²SCAN+U+rVV10", "program": "dft", "energy_above_hull_meV_per_atom": 0}, "notes_on_the_results": {"notes": ["By their coarse meshes of k-points, the list's energies can be several meV off.", "The crystal's relaxation began in space group R3 with 10 atoms in the primitive cell, and didn't keep that symmetry, though it ended within 0.03 Å of some that it had lacked.", "The magnetic order is undecided, since the lowest states are too close to rank with confidence. One of them has a net moment of 1.0 μB per formula unit, and the values are for another. Spins are parallel out to 7.20 Å, and opposed in all of the Ti–Ti pairs at 7.45 Å and in none at 10.16 Å. The spins form alternating (010) layers, 5.4 Å apart. With its spins parallel, the net moment is 1.00 μB per formula unit, which counts the spin outside the spheres too. The spins lie 7.2 Å or more apart and hardly couple, so they would be paramagnetic at all but the lowest temperatures.", "This is the lowest state found from seven collinear starts. The list's distances and energies, per Ti, are from rougher runs with fewer k-points, on the structure relaxed from parallel spins. With the two compared states relaxed and with the full k-points, this state lies 0.5 meV per Ti below parallel spins. In the rougher runs, an opposed order at −0.3 meV per Ti has a gap in r²SCAN+U+rVV10 that is 0.21 eV wider than parallel spins'. The list leaves out the state without moments, which lies at +900.", "The electrons with a U may settle in several states, and this is the lowest that a search found in this cell. The orbitals with a U have less symmetry than the starting structure, and the atoms were free to follow."]}}